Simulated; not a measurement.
{"formula": "Ba2Pd3AuIn4", "space_group": "P-4m2", "property": "electron–phonon coupling and superconductivity", "method": {"name": "An attempt at harmonic phonons and their coupling to the electrons by linear response in PBEsol, with spin–orbit coupling", "program": "dft", "known_error": "In our tests on 11 heavy superconductors it gave 0.4 to 3.4 times the measured transition temperatures, and typically 0.8 times."}, "notes": ["The second relaxation has no spin–orbit coupling.", "It's in PBEsol since we don't run r²SCAN's linear response with spin–orbit coupling."], "values": {"electron_phonon_coupling_lambda": null, "superconducting_temperature_K": null}, "structure": {"cell": {"a": 4.898, "c": 10.495}, "sites": [["Ba", "2g", 0, 0.5, 0.2397], ["Pd", "1a", 0, 0, 0], ["Pd", "2g", 0, 0.5, 0.6201], ["Au", "1b", 0.5, 0.5, 0], ["In", "1c", 0.5, 0.5, 0.5], ["In", "1d", 0, 0, 0.5], ["In", "2g", 0, 0.5, 0.8777]], "relaxed_in": "r²SCAN", "starting_structure": "a calculated one from the Alexandria database"}, "ground_state": {"method": "r²SCAN", "program": "dft", "energy_above_hull_meV_per_atom": 22, "magnetic_order": "none"}, "notes_on_the_results": {"notes": ["No value is given. In PBEsol it has an imaginary harmonic phonon, of 3.8i meV at Γ. The crystal may distort, or be held by its atoms' own motion, or the functional may be wrong. A mode this small can also come from too few k-points. Over the two modes of that frequency, In has 40% of the atoms' mean square displacement, Pd 36% and Au 21%. That displacement is 100% in the plane of a and b. Of the mean square motion between In and its nearest neighbours (Pd and Au), 1% is along the bonds and the rest across them. For the linear response, the crystal was first relaxed again in PBEsol, where its volume is 3.1% smaller."]}, "run_times": {"this_property": ["PBEsol single point, 2 runs (10 atoms): 11 s (75 k-points) and 37 s (384 k-points) on 4 vCPUs (Intel Xeon).", "PBEsol relaxation (10 atoms, 144 k-points, 6 steps): 33 s on 4 vCPUs (Intel Xeon).", "PBEsol+SOC DFPT electron–phonon coupling with its ground state, Boltzmann resistivity and Eliashberg equations, stopped early after an imaginary phonon (10 atoms, 64 k-points, 8-point q-mesh): 12 min on 60 vCPUs (Intel Xeon).", "Together these used 12 vCPU-hours."]}}